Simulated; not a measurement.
{"formula": "Sr2Si", "space_group": "Pnma", "property": "point defect", "of": {"defect": "Ba on Sr's site", "site": ["Sr", "4c", 0.0187, 0.25, 0.1739]}, "method": {"name": "r²SCAN supercell at one k-point, searched from several starting structures in PBEsol, corrected for its size, and set against HSE06's band edges", "program": "VASP 6.6.1, with our DFT code for the band edges and the permittivity, and pydefect 0.10.1 for the correction", "known_error": "This sort of defect wasn't checked systematically, but donors' levels deeper than 0.1 eV were 0.4 eV from measured ones on average, and anion vacancies' 0.6 eV; formation energies were 0.5 eV off for Schottky and Frenkel pairs, nearly all in halides, and a like calculation of neutral oxygen vacancies was 0.8 eV off."}, "notes": ["Aligned by the mean electrostatic potential, HSE06's valence-band top lies 0.21 eV below r²SCAN's, and its conduction-band bottom 0.01 eV below r²SCAN's, whose gap is 0.62 eV with the supercell's settings. Unless it is said below, a deep level stays put while those edges move, so its depth changes by that edge's shift.", "An electron that might trap itself beside it wasn't sought. Only the nearest neighbours are listed, so longer bonds may be left out."], "structure": {"cell": {"a": 8.132, "b": 5.142, "c": 9.58}, "sites": [["Sr", "4c", 0.0187, 0.25, 0.1739], ["Sr", "4c", 0.1506, 0.25, 0.5785], ["Si", "4c", 0.2532, 0.25, 0.8985]], "relaxed_in": "r²SCAN", "starting_structure": "a measured one from the Crystallography Open Database"}, "values": {"host_band_gap_eV": 0.82, "stable_charges": [0], "transition_levels": [], "formation_energy_with_fermi_level_at_valence_band_top_eV": {"0": 0.1}, "formation_energy_with_fermi_level_in_mid_gap_eV": 0.1, "growth_for_these_energies": {"favours_the_defect": "most", "chemical_potentials_from_elements_at_0_K_eV": {"Ba": -0.04, "Sr": 0.0}, "in_equilibrium_with": ["solid BaSrSi (structure by analogy)"]}}, "ground_state": {"method": "r²SCAN", "program": "our DFT code", "energy_above_hull_meV_per_atom": 0, "magnetic_order": "none"}, "notes_on_the_results": {"notes": ["Charges from +2 to −2 were calculated, in a supercell of 48 atoms whose images lie 12.6 Å apart. There, at one mean-value k-point, away from Γ, VASP relaxed 16 defect structures with PBEsol, and then, with r²SCAN, the best at each charge that the defect held. A relaxation stops, often at its first step in the second functional, once it is predicted to gain under 4 meV more in the first or 8 meV in the second, and that gain is counted. One that runs out of steps may have up to 50 meV left. The size correction (after Kumagai and Oba) uses a static permittivity of 22 to 26 by axis. Of two sites it is on the one that is lowest at a charge of 0, by 0.16 eV in PBEsol. Its other charges were started only there, and on another site its levels may differ.", "The defect is neutral at every Fermi level, with no level in the gap.", "At a charge of 0, it has 5 Si at 3.34 to 3.83 Å and 6 Sr at 3.74 to 4.00 Å, where Sr had 5 Si at 3.26 to 3.83 Å and 6 Sr at 3.76 to 4.02 Å.", "The remaining notes are on the crystal's structure and ground state.", "At its size, the gap in r²SCAN is typically 20 to 40% too narrow, by our tests, and can be under half the real one."]}, "run_times": {"this_property": ["Our DFT code, r²SCAN single point (12 atoms, 24 k-points): 4 s on 4 vCPUs (Intel Xeon 6975P-C).", "Our DFT code, HSE06 single point with band energies (12 atoms, 54 k-points, bands at 3 k-points): 86 s on 32 vCPUs (AMD EPYC).", "Our DFT code, r²SCAN single point with band energies (12 atoms, 54 k-points, bands at 4 k-points): 6 s on 4 vCPUs (AMD EPYC 9R45).", "Our DFT code, r²SCAN DFPT Γ-point phonons, permittivity and Born charges with their ground state (12 atoms, 108 k-points, further k-points of its own for the field's response): 5.6 min on 4 vCPUs (Intel Xeon 6975P-C).", "pydefect, finite-size charge corrections, 12 runs: 2 to 3 s each on 4 vCPUs (AMD EPYC), summing to 31 s.", "Its runs, timed or not, include those on the perfect crystal, and any on an element, but not those behind its hull of competing phases."]}}